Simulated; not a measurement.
{"series": "XPS lines: Interstitial H, in a stack of amorphous Al₂O₃ between Mo(110) electrodes with 6.2 more O per nm², by its depth", "what_changes": "its depth. The atom with the hole differs too, as each member says", "about": "These values are gathered from the members' own records, and the series may have further members that aren't given here. A pair of members is compared in the methods that have both. The methods disagree on it if two put it in opposite orders, each by more than any stated margin, and it's otherwise too close to tell if one is within that margin. Signs are counted likewise. A percentage is null where the mean size is within the margin. Agreement between methods doesn't show that they're right.", "quantities": [{"quantity": "the change that the defect makes in an atom's Mo 3d binding energy, in eV", "methods_and_checks": ["XPS binding energies by ΔSCF in VASP 6.6.1, with plane waves to 420 eV and PAW potentials, in the meta-GGA r²SCAN, the meta-GGA LAK and the GGA PBEsol, each self-consistent. A binding energy is the total energy with one core electron taken from one atom, less the ground state's, with the atoms held. The valence electrons relax about the hole. The hole is spherical and has no spin, and the other core electrons are frozen, so there are no multiplets, spin–orbit splittings, satellites or widths. The structures were relaxed beforehand in our DFT code's r²SCAN. The runs have the one k-point (¼, ¼, 0), 0.2 eV of Gaussian smearing and no spin. The electron goes to the Fermi level, so the cell stays neutral. The hole's periodic images are removed by this study's own model of a Gaussian charge between grounded plates, with the oxide's calculated optical permittivity. The metal's electrons screen the hole, partly on its own atom, whose gain is counted in the bands within about 1 eV of the Fermi level. Holes are made only in the metal and within about 5.5 Å of it, since in so small a cell a further one and its images can pull the oxide's conduction band down to the Fermi level. The defect has the lowest form that a search found near its site, from starts that were built by rule or proposed by learned potentials. It's named as it was built, and its bonds show what it became. Only a few of the added and near atoms have a hole. Most near ones were picked for a bond to an added atom or for the largest change of their potential in our DFT code, so they aren't typical. The Fermi level sets its charge. Its own images are removed by that model too, with the static permittivity and a charge that is fitted to the far atoms' levels. Each binding energy is calculated as a difference from the same line in a gas, and put on an absolute scale by the measured Mo 3d₅/₂ at 233.9 eV in Mo(C₅H₅)₂H₂ (as given in Wiebelhaus, Inorg. Chem.). A shift uses no measured value. Against measurements, this study's HSE06 values (r²SCAN's at metals) were off on average by 0.32 eV (28.4%) in 55 shifts of atoms at interfaces or defects (with the right sign in 50 of the 51 of 0.3 eV or more), 0.33 eV (12.1%) in 16 shifts between layers (with the right sign in 16 of the 16 of 0.3 eV or more) and 0.42 eV (42% of a typical shift of 1 eV) in 38 lines counted from another element's or from a metal's Fermi level. Our marks are 25% with nine right signs in ten for each of the first two groups, and 0.5 eV for the third. By those, the first misses. Without GeO₂'s values, whose miss led us to change Ge's PAW file, the first group was 0.29 eV (26.6%) off, and the first misses. 49 more measured values have no calculated one. A measured peak's assignment to a bonding is itself often inferred, and some were measured on another shell, as Ga's and Ge's 3d. As a test of the frozen core, HSE06's shifts between gas molecules were set against all-electron ΔSCF in PySCF: Mo 3d was, in one shift, 0.33 eV (7%) too large. Each value is one atom's, in one small model, and atoms of one bonding differ by a few tenths of an eV in a glass. The core is frozen but for the hole."], "members": [{"member": "interstitial H, 3.3 Å into the electrode from the electrode's outer plane at interface 1: Mo60, bonded to the added H, with bonds to ten Mo and one H", "r²SCAN": -0.05, "LAK": -0.04, "PBEsol": -0.06}, {"member": "interstitial H, 1.1 Å outside the electrode's outer plane at interface 1: Mo78, bonded to the added H, with bonds to six Mo, one H and one O", "r²SCAN": 0.11, "LAK": 0.11, "PBEsol": 0.1}], "agreement": {"margin": 0.1, "all methods": {"on_each_member's_sign": {"agree": 0, "disagree": 0, "too_close_to_tell": 2}, "on_each_pair's_order": {"agree": 1, "disagree": 0}}, "LAK against r²SCAN": {"on_each_member's_sign": {"agree": 1, "disagree": 0, "too_close_to_tell": 1}, "on_each_pair's_order": {"agree": 1, "disagree": 0}, "mean_difference": 0.005, "mean_absolute_difference_as_percent_of_the_mean_size": null, "mean_absolute_difference_in_changes_between_members_as_percent_of_their_mean_size": 6.3}, "PBEsol against r²SCAN": {"on_each_member's_sign": {"agree": 0, "disagree": 0, "too_close_to_tell": 2}, "on_each_pair's_order": {"agree": 1, "disagree": 0}, "mean_difference": -0.01, "mean_absolute_difference_as_percent_of_the_mean_size": null, "mean_absolute_difference_in_changes_between_members_as_percent_of_their_mean_size": 0.0}}}]}